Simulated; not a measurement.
{"formula": "Ba3Ga2ZrO8", "space_group": "P-3m1", "property": "surface energy and band edges", "of": {"face": "(1 0 -1 0)", "termination": "BaGaO2, with 2 O at 0.84 Å beneath it as cut"}, "method": {"name": "r²SCAN on a slab, with HSE06 for the band edges that are marked so", "program": "dft", "known_error": "In our tests on ten faces, ionisation energies were on average 0.4 eV off in HSE06 and 0.8 in r²SCAN, and up to 1.1 and 1.7 too low (MgO), and seven faces' affinities 0.3 and 0.4 eV off on average, and up to 0.9 and 1.2; the surface energy is untested."}, "notes": ["The band edges are the crystal's own, and leave out the face's states in the gap.", "The cut breaks 18.4 Ba–O (2.92 to 3.37 Å) and 4.6 Ga–O (1.88 Å) bonds per nm², for the two new faces together.", "The slab is bare and stoichiometric. A learned potential (PET-OMat) chose its cut and starting positions, from which r²SCAN relaxed it, with its middle held. A reconstruction may have been missed.", "The remaining notes are on the crystal's structure and ground state.", "The gap in r²SCAN is typically 20 to 30% too narrow, by our tests."], "caution": "Some of these results are doubtful; see the notes after them.", "values": {"surface_energy_J_per_m2": null, "ionisation_energy_eV": 4.82, "electron_affinity_eV": 0.32, "ionisation_energy_hse06_eV": 5.54, "electron_affinity_hse06_eV": 0.12, "gap_at_face_eV": 4.03, "empty_surface_states_below_conduction_bottom_eV": 0.47, "tensile_surface_stress_averaged_over_directions_N_per_m": 2.2, "outer_atoms_move_out_from_slab_middle_A": {"O": 0.07, "Ba": 0.2, "Ga": -0.95}}, "structure": {"cell": {"a": 5.83, "c": 7.465}, "sites": [["Ba", "1a", 0, 0, 0], ["Ba", "2d", "1/3", "2/3", 0.3352], ["Ga", "2d", "1/3", "2/3", 0.7774], ["Zr", "1b", 0, 0, 0.5], ["O", "2d", "1/3", "2/3", 0.0143], ["O", "6i", 0.1661, 0.8339, 0.6682]], "relaxed_in": "r²SCAN", "starting_structure": "a calculated one from the Alexandria database", "slab": {"atoms": 56, "thickness_A": 20.2, "surface_cell": {"a": 5.83, "b": 7.47, "gamma": 90.0}}}, "ground_state": {"method": "r²SCAN", "program": "dft", "energy_above_hull_meV_per_atom": 44, "magnetic_order": "none"}, "notes_on_the_results": {"notes": ["Relaxed in a learned potential, the crystal would itself distort in this face's cell. That may have lowered the surface energy by up to 0.09 J/m², so it isn't given as a value. The slab's free planes may have distorted too, so its other values are less sure.", "Relaxing forms new Ga–O bonds of 1.94 Å in place of severed ones.", "It moves Ga atoms by up to 1.4 Å, so the values are of a face that has rearranged, and may no longer end as it was cut.", "The surface energy isn't converged with thickness: a thinner slab gives 0.8 J/m².", "The lowest of the face's empty states lies only 0.79 eV under the vacuum level, and so may reach well outside the face.", "The surface stress isn't converged with thickness: a thinner slab gives 1.2 N/m."]}, "run_times": {"this_property": ["The learned potential PET-OMat, first guess at the structure, which DFT may not use (14 atoms): 15 s on 4 vCPUs (AMD EPYC).", "The learned potential PET-OMat, screening and relaxations of candidate slabs, 3 runs (at most 128 atoms): from 97 s (1 face) to 10 min (12 faces) on 16 vCPUs (AMD EPYC), summing to 16 min.", "r²SCAN relaxation in a fixed cell, 6 runs (cell with vacuum): from 18 s (42 atoms, 9 k-points, 6 steps) to 2.1 min (112 atoms, 4 k-points, 8 steps) on 16 vCPUs (Intel Xeon), summing to 6.1 min.", "r²SCAN single point, 7 runs (cell with vacuum): from 12 s (42 atoms, 12 k-points) to 1.9 min (112 atoms, 6 k-points) on 16 vCPUs (Intel Xeon), summing to 5.9 min.", "r²SCAN single point, 5 runs: from 17 s (14 atoms, 66 k-points) to 42 s (56 atoms, 3 k-points, cell with vacuum) on 4 vCPUs (Intel Xeon), summing to 2.1 min.", "r²SCAN single point with band energies, 3 runs (cell with vacuum): from 92 s (56 atoms, 12 k-points, bands at 22 k-points) to 2.9 min (112 atoms, 6 k-points, bands at 14 k-points) on 16 vCPUs (Intel Xeon), summing to 6.8 min.", "r²SCAN single point with band energies (14 atoms, 36 k-points, bands at 1 k-point): 8 s on 4 vCPUs (Intel Xeon).", "HSE06 single point with band energies (14 atoms, 36 k-points, bands at 1 k-point): 27 s on 16 vCPUs (Intel Xeon).", "HSE06 single point, 3 runs (cell with vacuum): from 52 s (56 atoms, 3 k-points) to 3.1 min (70 atoms, 4 k-points) on 16 vCPUs (Intel Xeon), summing to 5.0 min.", "Together these used 11 vCPU-hours.", "These runs were for 3 cuts of its faces together."]}}